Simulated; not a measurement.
{"formula": "CaHf3TiSe8", "space_group": "R-3m", "property": "electric field gradients and quadrupole couplings", "method": {"name": "r²SCAN+rVV10", "program": "dft", "known_error": "In our tests on 74 crystals, none a known magnet or with a U, 83 quadrupole couplings lay typically 10% from the measured ones, but small ones can be far off, and in four salts with nearly degenerate d orbitals Fe's Mössbauer splittings were mostly 1.6 to 3 times too large."}, "notes": ["The gradients are for atoms at rest. Vzz is the tensor's principal value of largest size. A coupling is the size of eQVzz/h, for the isotope's tabulated quadrupole moment Q (Stone, IAEA, INDC(NDS)-0833, 2021). A site's number counts its element's sites in the structure's order.", "Spin–orbit coupling is left out, which can move the gradients at and beside Hf. In our tests it moved some heavy elements' by next to nothing, and Bi's in Bi₂Se₃ by over half.", "The remaining notes are on the crystal's structure and ground state.", "Without a U, r²SCAN+rVV10 can turn an insulating sulfide or selenide with moments into a metal, as r²SCAN did GaV₄S₈ in our tests, though most such metals had no gap in HSE06 either.", "r²SCAN+rVV10 can give a metal moments that are too large, or that the real one lacks, and can choose the wrong order."], "caution": "Some of these results are doubtful; see the notes after them.", "structure": {"cell": {"a": 7.485, "c": 20.316}, "sites": [["Ca", "3a", 0, 0, 0], ["Hf", "9d", 0.5, 0, 0.5], ["Ti", "3b", 0, 0, 0.5], ["Se", "6c", 0, 0, 0.2439], ["Se", "18h", 0.1628, 0.8372, 0.5767]], "relaxed_in": "r²SCAN+rVV10", "starting_structure": "a calculated one, made by putting other elements into a structure from the Materials Project or the Crystallography Open Database and relaxing it with the learned potential PET-OMat"}, "values": {"sites": {"Ca": {"Vzz_1e21_V_per_m2": -0.47, "asymmetry": 0.18, "isotope": "43Ca", "quadrupole_coupling_size_MHz": 0.467, "highest_NQR_line_MHz": 0.1}, "Hf": {"Vzz_1e21_V_per_m2": -6.36, "asymmetry": 0.02, "isotope": "177Hf", "quadrupole_coupling_size_MHz": 518, "highest_NQR_line_MHz": 111}, "Ti": {"Vzz_1e21_V_per_m2": 2.64, "asymmetry": 0.39, "isotope": "49Ti", "quadrupole_coupling_size_MHz": 15.8, "highest_NQR_line_MHz": 3.33}, "Se1": {"Vzz_1e21_V_per_m2": -0.93, "asymmetry": 0.25}, "Se2": {"Vzz_1e21_V_per_m2": 1.49, "asymmetry": 0.37}}}, "ground_state": {"method": "r²SCAN+rVV10", "program": "dft", "energy_above_hull_meV_per_atom": 16, "magnetic_order": "ferrimagnetic", "kind_of_order_is_decided_in_this_method": false}, "notes_on_the_results": {"notes": ["At Ti, a coarser mesh of k-points changes the gradient by 12%.", "At Ca, Hf, Se1 and Se2, a coarser mesh of k-points may change the gradient by up to a quarter, or by 0.04 × 10²¹ V/m² where it is small.", "The gradients are those of the magnetic state, whose order, uneven filling of the orbitals or slight distortion can give a site a gradient or an asymmetry that the structure's symmetry forbids. Where it makes a site's atoms differ, the largest is given. Vzz runs from −2.58 to +2.64 at Ti, from −6.36 to −5.55 at Hf, from −0.93 to −0.62 at Se1 and from −1.23 to +1.49 at Se2. An NQR line leaves out the hyperfine field of that order, which would split it.", "The remaining notes are on the crystal's structure and ground state.", "A non-collinear magnetic order, of which none was calculated, is likely to be lower.", "In its magnetic order, a distortion shifts atoms by up to 0.03 Å, which is averaged out in the structure that is given."]}, "run_times": {"this_property": ["r²SCAN+rVV10 single point with electric field gradients, 2 runs (26 atoms, spin-polarised): 3.7 min (100 k-points) and 5.6 min (192 k-points) on 16 vCPUs (AMD EPYC)."]}}